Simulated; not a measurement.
{"material": "amorphous Ge₀.₈Mg₀.₂O₁.₈ on 4H-SiC", "family": "amorphous insulators on GaN and silicon carbide", "design": {"channel": "4H-SiC", "host": "Ge", "guest": "Mg", "share": 0.2, "nitrogen": 0}, "what": "one periodic stack of amorphous Ge₀.₈Mg₀.₂O₁.₈ and 4H-SiC(0001), with two interfaces", "formula": "Mg8C120Ge32H24O84Si120", "method": "Quenched from the melt with the learned potential PET-MAD, and partly relaxed in r²SCAN with the channel's inner planes held. The barriers use this stack's line-up, HSE06 edges for the channel, and dielectric-dependent PBE0 edges for the vibrating glass. The channel is two mirrored halves, whose backs are capped with hydrogen and face each other across a gap.", "check_against_measurements": {"summary": "Barriers for holes were compared with 18 photoemission values from three groups, mostly of simple oxides on GaN. A change of insulator within one group's values was 0.63 eV off, against 1.03 eV for predicting no change, but among the metal oxides alone it was hardly better than predicting no change. Barriers for electrons failed the same check (1.6 eV off, no better than no change), and oxynitrides, the interface's own dipole and the other properties are unchecked.", "properties": {"barrier for holes": {"bar": "missed, with an error in a change of 0.63 eV, where 0.5 was allowed and predicting no change gives 1.03", "least_change_taken_as_resolved": "0.65 eV"}}, "failed": {"barrier for electrons": "an error in a change of 1.63 eV, against a bar of 0.50 and 1.60 for predicting no change"}}, "known_limit": "Against 12 measured cases on GaN and SiC, ten of this method's conduction edges were within about 0.8 eV, as often high as low. MgO's was about 3 eV too low, and that of an oxide of Al and Ti 1.5 eV too high. So a change in the barrier for electrons between insulators was no better than predicting none.", "caveats": ["By our own rule, a cell is partly crystallised if its cations' strongest Bragg peak is over half a perfect crystal's. Glassy ones have 0.15 to 0.4 of it, and some lie between.", "The hybrid's gaps of these glasses can miss those of real films by about 2 eV either way. Silica's is 9.9 eV against a measured 8.9 (Afanas'ev and Stesmans, 2000), and MgO's barriers on GaN are 2.3 eV for holes and 0.1 for electrons, against a measured 1.2 and 2.8 (Supardan and colleagues, 2019)."], "quench_ps": 14.1, "partly_crystallised": false, "strongest_bragg_peak_of_the_cations": 0.244, "barriers_ev": {"electrons": -0.37, "holes": 3.319}, "r2scan_gap_at_one_k_point_ev": 1.763, "largest_force_left_ev_angstrom": 0.092, "structure_from_learned_potential": {"lattice_angstrom": [[9.228, 5.328, 0.0], [-9.228, 5.328, 0.0], [0.0, 0.0, 45.6]], "sites_fractional": [["Si", 0.9947, 0.5002, 0.6009], ["Si", 0.1672, 0.847, 0.6009], ["Si", 0.9923, 0.997, 0.6009], ["Si", 0.1623, 0.3368, 0.6023], ["Si", 0.3386, 0.6678, 0.6014], ["Si", 0.3354, 0.1684, 0.6009], ["Si", 0.4976, 0.5031, 0.6], ["Si", 0.667, 0.8353, 0.5992], ["Si", 0.4996, 0.9996, 0.6003], ["Si", 0.6678, 0.3412, 0.6019], ["Si", 0.8332, 0.6722, 0.5989], ["Si", 0.8308, 0.1682, 0.6028], ["C", 0.1676, 0.6718, 0.5903], ["C", 0.336, 0.0042, 0.5862], ["C", 0.1644, 0.1678, 0.5893], ["C", 0.3291, 0.4987, 0.5868], ["C", 0.5003, 0.8342, 0.5864], ["C", 0.5003, 0.3365, 0.5876], ["C", 0.6646, 0.6679, 0.5859], ["C", 0.831, 0.0029, 0.5865], ["C", 0.6658, 0.1717, 0.5885], ["C", 0.832, 0.5036, 0.5868], ["C", 0.9988, 0.8364, 0.5857], ["C", 0.998, 0.3354, 0.5874], ["Si", 0.167, 0.6677, 0.5469], ["Si", 0.3338, 0.0008, 0.5455], ["Si", 0.166, 0.1669, 0.5466], ["Si", 0.332, 0.4993, 0.5457], ["Si", 0.5, 0.8333, 0.5455], ["Si", 0.5003, 0.3336, 0.5459], ["Si", 0.6662, 0.6668, 0.5452], ["Si", 0.8329, 0.0007, 0.5457], ["Si", 0.6668, 0.1679, 0.5465], ["Si", 0.8328, 0.5, 0.5456], ["Si", 0.9999, 0.8341, 0.5452], ["Si", 0.9997, 0.3334, 0.5462], ["C", 0.1667, 0.5, 0.5321], ["C", 0.3333, 0.8333, 0.5321], ["C", 0.1667, 1.0, 0.5321], ["C", 0.3333, 0.3333, 0.5321], ["C", 0.5, 0.6667, 0.5321], ["C", 0.5, 0.1667, 0.5321], ["C", 0.6667, 0.5, 0.5321], ["C", 0.8333, 0.8333, 0.5321], ["C", 0.6667, 1.0, 0.5321], ["C", 0.8333, 0.3333, 0.5321], ["C", 0.0, 0.6667, 0.5321], ["C", 0.0, 0.1667, 0.5321], ["Si", 0.1667, 0.5, 0.4905], ["Si", 0.3333, 0.8333, 0.4905], ["Si", 0.1667, 1.0, 0.4905], ["Si", 0.3333, 0.3333, 0.4905], ["Si", 0.5, 0.6667, 0.4905], ["Si", 0.5, 0.1667, 0.4905], ["Si", 0.6667, 0.5, 0.4905], ["Si", 0.8333, 0.8333, 0.4905], ["Si", 0.6667, 1.0, 0.4905], ["Si", 0.8333, 0.3333, 0.4905], ["Si", 0.0, 0.6667, 0.4905], ["Si", 0.0, 0.1667, 0.4905], ["C", 0.1667, 0.6667, 0.4767], ["C", 0.3333, 0.0, 0.4767], ["C", 0.1667, 0.1667, 0.4767], ["C", 0.3333, 0.5, 0.4767], ["C", 0.5, 0.8333, 0.4767], ["C", 0.5, 0.3333, 0.4767], ["C", 0.6667, 0.6667, 0.4767], ["C", 0.8333, 0.0, 0.4767], ["C", 0.6667, 0.1667, 0.4767], ["C", 0.8333, 0.5, 0.4767], ["C", 0.0, 0.8333, 0.4767], ["C", 0.0, 0.3333, 0.4767], ["Si", 0.1667, 0.6667, 0.4353], ["Si", 0.3333, 0.0, 0.4353], ["Si", 0.1667, 0.1667, 0.4353], ["Si", 0.3333, 0.5, 0.4353], ["Si", 0.5, 0.8333, 0.4353], ["Si", 0.5, 0.3333, 0.4353], ["Si", 0.6667, 0.6667, 0.4353], ["Si", 0.8333, 0.0, 0.4353], ["Si", 0.6667, 0.1667, 0.4353], ["Si", 0.8333, 0.5, 0.4353], ["Si", 0.0, 0.8333, 0.4353], ["Si", 0.0, 0.3333, 0.4353], ["C", 1.0, 0.5, 0.4216], ["C", 0.1667, 0.8333, 0.4216], ["C", 0.0, 0.0, 0.4216], ["C", 0.1667, 0.3333, 0.4216], ["C", 0.3333, 0.6667, 0.4216], ["C", 0.3333, 0.1667, 0.4216], ["C", 0.5, 0.5, 0.4216], ["C", 0.6667, 0.8333, 0.4216], ["C", 0.5, 1.0, 0.4216], ["C", 0.6667, 0.3333, 0.4216], ["C", 0.8333, 0.6667, 0.4216], ["C", 0.8333, 0.1667, 0.4216], ["Si", 1.0, 0.5, 0.3801], ["Si", 0.1667, 0.8333, 0.3801], ["Si", 0.0, 0.0, 0.3801], ["Si", 0.1667, 0.3333, 0.3801], ["Si", 0.3333, 0.6667, 0.3801], ["Si", 0.3333, 0.1667, 0.3801], ["Si", 0.5, 0.5, 0.3801], ["Si", 0.6667, 0.8333, 0.3801], ["Si", 0.5, 1.0, 0.3801], ["Si", 0.6667, 0.3333, 0.3801], ["Si", 0.8333, 0.6667, 0.3801], ["Si", 0.8333, 0.1667, 0.3801], ["C", 0.1667, 0.6667, 0.3663], ["C", 0.3333, 0.0, 0.3663], ["C", 0.1667, 0.1667, 0.3663], ["C", 0.3333, 0.5, 0.3663], ["C", 0.5, 0.8333, 0.3663], ["C", 0.5, 0.3333, 0.3663], ["C", 0.6667, 0.6667, 0.3663], ["C", 0.8333, 0.0, 0.3663], ["C", 0.6667, 0.1667, 0.3663], ["C", 0.8333, 0.5, 0.3663], ["C", 0.0, 0.8333, 0.3663], ["C", 0.0, 0.3333, 0.3663], ["H", 0.1667, 0.6667, 0.3428], ["H", 0.3333, 0.0, 0.3428], ["H", 0.1667, 0.1667, 0.3428], ["H", 0.3333, 0.5, 0.3428], ["H", 0.5, 0.8333, 0.3428], ["H", 0.5, 0.3333, 0.3428], ["H", 0.6667, 0.6667, 0.3428], ["H", 0.8333, 0.0, 0.3428], ["H", 0.6667, 0.1667, 0.3428], ["H", 0.8333, 0.5, 0.3428], ["H", 0.0, 0.8333, 0.3428], ["H", 0.0, 0.3333, 0.3428], ["Si", 0.0021, 0.5025, 0.001], ["Si", 0.1713, 0.8409, 0.0005], ["Si", 0.0024, 0.009, 0.0011], ["Si", 0.1698, 0.3351, 0.9992], ["Si", 0.3321, 0.6741, 0.9978], ["Si", 0.334, 0.1719, 0.0027], ["Si", 0.5067, 0.5008, 0.9968], ["Si", 0.6695, 0.8395, 0.9994], ["Si", 0.4996, 0.0112, 0.9993], ["Si", 0.6775, 0.343, 0.9999], ["Si", 0.84, 0.6717, 0.0003], ["Si", 0.8334, 0.1661, 0.0005], ["C", 0.1681, 0.6716, 0.0138], ["C", 0.3344, 0.0046, 0.015], ["C", 0.168, 0.1719, 0.0153], ["C", 0.3378, 0.5062, 0.011], ["C", 0.5007, 0.8402, 0.0118], ["C", 0.5056, 0.3374, 0.0134], ["C", 0.6698, 0.6706, 0.0124], ["C", 0.8341, 0.0022, 0.0148], ["C", 0.6692, 0.1719, 0.0137], ["C", 0.8385, 0.5069, 0.0149], ["C", 0.0037, 0.8404, 0.0134], ["C", 0.0021, 0.3348, 0.0133], ["Si", 0.1672, 0.6675, 0.0551], ["Si", 0.3337, 0.0005, 0.0558], ["Si", 0.1665, 0.1677, 0.0559], ["Si", 0.3346, 0.5015, 0.0538], ["Si", 0.4999, 0.8344, 0.0543], ["Si", 0.5015, 0.3346, 0.0549], ["Si", 0.6668, 0.667, 0.0544], ["Si", 0.8332, 0.0001, 0.0556], ["Si", 0.6668, 0.1674, 0.0551], ["Si", 0.8339, 0.501, 0.0557], ["Si", 0.0005, 0.8344, 0.0552], ["Si", 0.0005, 0.3333, 0.0549], ["C", 0.1667, 0.5, 0.0689], ["C", 0.3333, 0.8333, 0.0689], ["C", 0.1667, 1.0, 0.0689], ["C", 0.3333, 0.3333, 0.0689], ["C", 0.5, 0.6667, 0.0689], ["C", 0.5, 0.1667, 0.0689], ["C", 0.6667, 0.5, 0.0689], ["C", 0.8333, 0.8333, 0.0689], ["C", 0.6667, 1.0, 0.0689], ["C", 0.8333, 0.3333, 0.0689], ["C", 0.0, 0.6667, 0.0689], ["C", 0.0, 0.1667, 0.0689], ["Si", 0.1667, 0.5, 0.1104], ["Si", 0.3333, 0.8333, 0.1104], ["Si", 0.1667, 1.0, 0.1104], ["Si", 0.3333, 0.3333, 0.1104], ["Si", 0.5, 0.6667, 0.1104], ["Si", 0.5, 0.1667, 0.1104], ["Si", 0.6667, 0.5, 0.1104], ["Si", 0.8333, 0.8333, 0.1104], ["Si", 0.6667, 1.0, 0.1104], ["Si", 0.8333, 0.3333, 0.1104], ["Si", 0.0, 0.6667, 0.1104], ["Si", 0.0, 0.1667, 0.1104], ["C", 0.1667, 0.6667, 0.1243], ["C", 0.3333, 0.0, 0.1243], ["C", 0.1667, 0.1667, 0.1243], ["C", 0.3333, 0.5, 0.1243], ["C", 0.5, 0.8333, 0.1243], ["C", 0.5, 0.3333, 0.1243], ["C", 0.6667, 0.6667, 0.1243], ["C", 0.8333, 0.0, 0.1243], ["C", 0.6667, 0.1667, 0.1243], ["C", 0.8333, 0.5, 0.1243], ["C", 0.0, 0.8333, 0.1243], ["C", 0.0, 0.3333, 0.1243], ["Si", 0.1667, 0.6667, 0.1657], ["Si", 0.3333, 0.0, 0.1657], ["Si", 0.1667, 0.1667, 0.1657], ["Si", 0.3333, 0.5, 0.1657], ["Si", 0.5, 0.8333, 0.1657], ["Si", 0.5, 0.3333, 0.1657], ["Si", 0.6667, 0.6667, 0.1657], ["Si", 0.8333, 0.0, 0.1657], ["Si", 0.6667, 0.1667, 0.1657], ["Si", 0.8333, 0.5, 0.1657], ["Si", 0.0, 0.8333, 0.1657], ["Si", 0.0, 0.3333, 0.1657], ["C", 1.0, 0.5, 0.1793], ["C", 0.1667, 0.8333, 0.1793], ["C", 0.0, 0.0, 0.1793], ["C", 0.1667, 0.3333, 0.1793], ["C", 0.3333, 0.6667, 0.1793], ["C", 0.3333, 0.1667, 0.1793], ["C", 0.5, 0.5, 0.1793], ["C", 0.6667, 0.8333, 0.1793], ["C", 0.5, 1.0, 0.1793], ["C", 0.6667, 0.3333, 0.1793], ["C", 0.8333, 0.6667, 0.1793], ["C", 0.8333, 0.1667, 0.1793], ["Si", 1.0, 0.5, 0.2209], ["Si", 0.1667, 0.8333, 0.2209], ["Si", 0.0, 0.0, 0.2209], ["Si", 0.1667, 0.3333, 0.2209], ["Si", 0.3333, 0.6667, 0.2209], ["Si", 0.3333, 0.1667, 0.2209], ["Si", 0.5, 0.5, 0.2209], ["Si", 0.6667, 0.8333, 0.2209], ["Si", 0.5, 1.0, 0.2209], ["Si", 0.6667, 0.3333, 0.2209], ["Si", 0.8333, 0.6667, 0.2209], ["Si", 0.8333, 0.1667, 0.2209], ["C", 0.1667, 0.6667, 0.2347], ["C", 0.3333, 0.0, 0.2347], ["C", 0.1667, 0.1667, 0.2347], ["C", 0.3333, 0.5, 0.2347], ["C", 0.5, 0.8333, 0.2347], ["C", 0.5, 0.3333, 0.2347], ["C", 0.6667, 0.6667, 0.2347], ["C", 0.8333, 0.0, 0.2347], ["C", 0.6667, 0.1667, 0.2347], ["C", 0.8333, 0.5, 0.2347], ["C", 0.0, 0.8333, 0.2347], ["C", 0.0, 0.3333, 0.2347], ["H", 0.1667, 0.6667, 0.2582], ["H", 0.3333, 0.0, 0.2582], ["H", 0.1667, 0.1667, 0.2582], ["H", 0.3333, 0.5, 0.2582], ["H", 0.5, 0.8333, 0.2582], ["H", 0.5, 0.3333, 0.2582], ["H", 0.6667, 0.6667, 0.2582], ["H", 0.8333, 0.0, 0.2582], ["H", 0.6667, 0.1667, 0.2582], ["H", 0.8333, 0.5, 0.2582], ["H", 0.0, 0.8333, 0.2582], ["H", 0.0, 0.3333, 0.2582], ["O", 0.9609, 0.5544, 0.7707], ["O", 0.4948, 0.9126, 0.7565], ["O", 0.4954, 0.3076, 0.7065], ["Ge", 0.4393, 0.6471, 0.8898], ["O", 0.684, 0.2343, 0.8692], ["Ge", 0.4943, 0.6549, 0.6628], ["O", 0.5176, 0.5733, 0.9125], ["O", 0.6744, 0.3702, 0.6391], ["O", 0.0524, 0.2664, 0.6939], ["O", 0.883, 0.5263, 0.8605], ["Ge", 0.0726, 0.2504, 0.7322], ["O", 0.1924, 0.6928, 0.8496], ["O", 0.0469, 0.6727, 0.9227], ["O", 0.3267, 0.9161, 0.9161], ["O", 0.0151, 0.3316, 0.7577], ["Ge", 0.1739, 0.4311, 0.673], ["O", 0.161, 0.7209, 0.7265], ["O", 0.1466, 0.3339, 0.6391], ["O", 0.3188, 0.689, 0.962], ["O", 0.5278, 0.9671, 0.8545], ["O", 0.0792, 0.5089, 0.6876], ["O", 0.6055, 0.8008, 0.8824], ["O", 0.838, 0.6814, 0.6347], ["Ge", 0.6209, 0.5842, 0.7589], ["O", 0.8155, 0.1423, 0.965], ["O", 0.9913, 0.1691, 0.9194], ["O", 0.2901, 0.3209, 0.9114], ["Mg", 0.3264, 0.875, 0.8723], ["Ge", 0.4254, 0.8951, 0.6686], ["Mg", 0.0108, 0.852, 0.9361], ["Ge", 0.7327, 0.4105, 0.8837], ["Mg", 0.9467, 0.1198, 0.6623], ["O", 0.2424, 0.7619, 0.6654], ["Ge", 0.0501, 0.7256, 0.7539], ["O", 0.9839, 0.0629, 0.7364], ["Ge", 0.4809, 0.3862, 0.9148], ["O", 0.8504, 0.1168, 0.864], ["O", 0.752, 0.5272, 0.9163], ["Ge", 0.6662, 0.3468, 0.7231], ["Mg", 0.6864, 0.6792, 0.9388], ["O", 0.8327, 0.3498, 0.9135], ["O", 0.518, 0.6577, 0.7428], ["O", 0.3651, 0.6599, 0.6363], ["O", 0.639, 0.1004, 0.8067], ["O", 0.4277, 0.1305, 0.7783], ["Ge", 0.6874, 0.9554, 0.8608], ["Ge", 0.2458, 0.0222, 0.664], ["Ge", 0.5247, 0.4194, 0.8199], ["Ge", 0.2419, 0.0237, 0.7757], ["O", 0.1695, 0.839, 0.7809], ["Ge", 0.3435, 0.0591, 0.9403], ["O", 0.2616, 0.3228, 0.7368], ["O", 0.9645, 0.9786, 0.6365], ["O", 0.3541, 0.4993, 0.6832], ["Ge", 0.0721, 0.4835, 0.7801], ["O", 0.3973, 0.0329, 0.6837], ["O", 0.7113, 0.5168, 0.7376], ["Ge", 0.4456, 0.7354, 0.7663], ["O", 0.9721, 0.4855, 0.6366], ["O", 0.2259, 0.0467, 0.7374], ["O", 0.8429, 0.865, 0.9215], ["Ge", 0.2432, 0.1324, 0.8368], ["O", 0.872, 0.9265, 0.6871], ["O", 0.858, 0.6703, 0.9638], ["Ge", 0.1552, 0.1921, 0.9373], ["O", 0.0462, 0.3838, 0.8768], ["O", 0.489, 0.0405, 0.9637], ["O", 0.725, 0.064, 0.9147], ["Ge", 0.0406, 0.5197, 0.8544], ["Ge", 0.8778, 0.5189, 0.942], ["Ge", 0.8011, 0.7967, 0.6571], ["O", 0.4977, 0.9855, 0.6355], ["O", 0.7574, 0.3355, 0.6923], ["Ge", 0.565, 0.1482, 0.8387], ["O", 0.6686, 0.8214, 0.6356], ["Mg", 0.3037, 0.6224, 0.825], ["O", 0.4924, 0.2233, 0.9242], ["O", 0.5149, 0.8134, 0.6837], ["O", 0.261, 0.616, 0.7776], ["Ge", 0.6678, 0.7427, 0.8139], ["O", 0.7458, 0.7295, 0.7811], ["O", 0.1776, 0.0444, 0.9236], ["O", 0.3154, 0.1691, 0.9672], ["O", 0.4963, 0.7282, 0.8036], ["O", 0.3481, 0.5421, 0.8596], ["O", 0.9405, 0.7895, 0.7395], ["O", 0.0037, 0.5029, 0.9653], ["O", 0.1647, 0.8995, 0.6343], ["Mg", 0.4876, 0.3528, 0.6609], ["O", 0.3545, 0.1757, 0.637], ["Ge", 0.1011, 0.6901, 0.6899], ["O", 0.3058, 0.683, 0.9035], ["Ge", 0.8845, 0.2236, 0.8955], ["O", 0.6717, 0.2191, 0.7461], ["O", 0.7589, 0.9066, 0.8303], ["Ge", 0.2334, 0.7372, 0.9341], ["O", 0.1299, 0.1254, 0.863], ["O", 0.1625, 0.0799, 0.8013], ["O", 0.1858, 0.8589, 0.9642], ["O", 0.5564, 0.3913, 0.879], ["O", 0.914, 0.6207, 0.6826], ["Ge", 0.822, 0.0016, 0.9392], ["Ge", 0.5649, 0.0883, 0.7726], ["O", 0.8323, 0.1662, 0.6377], ["Mg", 0.6666, 0.1839, 0.9402], ["O", 0.6285, 0.5929, 0.8353], ["Ge", 0.9957, 0.9305, 0.7142], ["O", 0.3463, 0.3254, 0.8324], ["O", 0.1016, 0.889, 0.6892], ["O", 0.9997, 0.0225, 0.9649], ["O", 0.0746, 0.4555, 0.8183], ["O", 0.6098, 0.3193, 0.8217], ["O", 0.4938, 0.5033, 0.6356], ["O", 0.6808, 0.8467, 0.9634], ["O", 0.4999, 0.4469, 0.7822], ["O", 0.5337, 0.4982, 0.9619], ["Ge", 0.314, 0.2134, 0.7181], ["O", 0.7166, 0.3605, 0.9646], ["Ge", 0.8378, 0.4567, 0.6624], ["Mg", 0.2107, 0.3333, 0.8703], ["O", 0.6519, 0.6575, 0.6779], ["O", 0.1712, 0.3219, 0.9637], ["O", 0.3631, 0.0618, 0.8445], ["O", 0.2311, 0.166, 0.6835]]}, "structure_after_r2scan": {"lattice_angstrom": [[9.228, 5.328, 0.0], [-9.228, 5.328, 0.0], [0.0, 0.0, 45.6]], "sites_fractional": [["Si", 0.9943, 0.4978, 0.5998], ["Si", 0.166, 0.8355, 0.5996], ["Si", 0.0048, 0.0005, 0.6017], ["Si", 0.1612, 0.334, 0.6013], ["Si", 0.3385, 0.6643, 0.6003], ["Si", 0.3325, 0.1645, 0.6004], ["Si", 0.4934, 0.4965, 0.6009], ["Si", 0.6703, 0.8339, 0.6009], ["Si", 0.4964, 0.9942, 0.6014], ["Si", 0.6681, 0.3357, 0.6014], ["Si", 0.831, 0.6682, 0.5997], ["Si", 0.8329, 0.1682, 0.6031], ["C", 0.1679, 0.6663, 0.5887], ["C", 0.3338, 0.9998, 0.5864], ["C", 0.1672, 0.1687, 0.5878], ["C", 0.3292, 0.496, 0.5865], ["C", 0.5029, 0.8328, 0.587], ["C", 0.4999, 0.3323, 0.588], ["C", 0.6625, 0.6644, 0.5871], ["C", 0.8365, 0.002, 0.5885], ["C", 0.6647, 0.1658, 0.5889], ["C", 0.8307, 0.5014, 0.5865], ["C", 0.9986, 0.8332, 0.5865], ["C", 0.9969, 0.3327, 0.5869], ["Si", 0.167, 0.6664, 0.5462], ["Si", 0.3338, 0.0002, 0.5455], ["Si", 0.1665, 0.1671, 0.546], ["Si", 0.3323, 0.4989, 0.5456], ["Si", 0.501, 0.8334, 0.5458], ["Si", 0.5001, 0.333, 0.546], ["Si", 0.6654, 0.6661, 0.5458], ["Si", 0.8342, 0.0007, 0.5464], ["Si", 0.6663, 0.1664, 0.5466], ["Si", 0.8324, 0.5, 0.5454], ["Si", 0.9996, 0.8335, 0.5455], ["Si", 0.9993, 0.3327, 0.5458], ["C", 0.1667, 0.5, 0.5321], ["C", 0.3333, 0.8333, 0.5321], ["C", 0.1667, 1.0, 0.5321], ["C", 0.3333, 0.3333, 0.5321], ["C", 0.5, 0.6667, 0.5321], ["C", 0.5, 0.1667, 0.5321], ["C", 0.6667, 0.5, 0.5321], ["C", 0.8333, 0.8333, 0.5321], ["C", 0.6667, 1.0, 0.5321], ["C", 0.8333, 0.3333, 0.5321], ["C", 0.0, 0.6667, 0.5321], ["C", 0.0, 0.1667, 0.5321], ["Si", 0.1667, 0.5, 0.4905], ["Si", 0.3333, 0.8333, 0.4905], ["Si", 0.1667, 1.0, 0.4905], ["Si", 0.3333, 0.3333, 0.4905], ["Si", 0.5, 0.6667, 0.4905], ["Si", 0.5, 0.1667, 0.4905], ["Si", 0.6667, 0.5, 0.4905], ["Si", 0.8333, 0.8333, 0.4905], ["Si", 0.6667, 1.0, 0.4905], ["Si", 0.8333, 0.3333, 0.4905], ["Si", 0.0, 0.6667, 0.4905], ["Si", 0.0, 0.1667, 0.4905], ["C", 0.1667, 0.6667, 0.4767], ["C", 0.3333, 0.0, 0.4767], ["C", 0.1667, 0.1667, 0.4767], ["C", 0.3333, 0.5, 0.4767], ["C", 0.5, 0.8333, 0.4767], ["C", 0.5, 0.3333, 0.4767], ["C", 0.6667, 0.6667, 0.4767], ["C", 0.8333, 0.0, 0.4767], ["C", 0.6667, 0.1667, 0.4767], ["C", 0.8333, 0.5, 0.4767], ["C", 0.0, 0.8333, 0.4767], ["C", 0.0, 0.3333, 0.4767], ["Si", 0.1667, 0.6667, 0.4353], ["Si", 0.3333, 0.0, 0.4353], ["Si", 0.1667, 0.1667, 0.4353], ["Si", 0.3333, 0.5, 0.4353], ["Si", 0.5, 0.8333, 0.4353], ["Si", 0.5, 0.3333, 0.4353], ["Si", 0.6667, 0.6667, 0.4353], ["Si", 0.8333, 0.0, 0.4353], ["Si", 0.6667, 0.1667, 0.4353], ["Si", 0.8333, 0.5, 0.4353], ["Si", 0.0, 0.8333, 0.4353], ["Si", 0.0, 0.3333, 0.4353], ["C", 1.0, 0.5, 0.4216], ["C", 0.1667, 0.8333, 0.4216], ["C", 0.0, 0.0, 0.4216], ["C", 0.1667, 0.3333, 0.4216], ["C", 0.3333, 0.6667, 0.4216], ["C", 0.3333, 0.1667, 0.4216], ["C", 0.5, 0.5, 0.4216], ["C", 0.6667, 0.8333, 0.4216], ["C", 0.5, 1.0, 0.4216], ["C", 0.6667, 0.3333, 0.4216], ["C", 0.8333, 0.6667, 0.4216], ["C", 0.8333, 0.1667, 0.4216], ["Si", 1.0, 0.5, 0.3801], ["Si", 0.1667, 0.8333, 0.3801], ["Si", 0.0, 0.0, 0.3801], ["Si", 0.1667, 0.3333, 0.3801], ["Si", 0.3333, 0.6667, 0.3801], ["Si", 0.3333, 0.1667, 0.3801], ["Si", 0.5, 0.5, 0.3801], ["Si", 0.6667, 0.8333, 0.3801], ["Si", 0.5, 1.0, 0.3801], ["Si", 0.6667, 0.3333, 0.3801], ["Si", 0.8333, 0.6667, 0.3801], ["Si", 0.8333, 0.1667, 0.3801], ["C", 0.1667, 0.6667, 0.3663], ["C", 0.3333, 0.0, 0.3663], ["C", 0.1667, 0.1667, 0.3663], ["C", 0.3333, 0.5, 0.3663], ["C", 0.5, 0.8333, 0.3663], ["C", 0.5, 0.3333, 0.3663], ["C", 0.6667, 0.6667, 0.3663], ["C", 0.8333, 0.0, 0.3663], ["C", 0.6667, 0.1667, 0.3663], ["C", 0.8333, 0.5, 0.3663], ["C", 0.0, 0.8333, 0.3663], ["C", 0.0, 0.3333, 0.3663], ["H", 0.1667, 0.6667, 0.3428], ["H", 0.3333, 0.0, 0.3428], ["H", 0.1667, 0.1667, 0.3428], ["H", 0.3333, 0.5, 0.3428], ["H", 0.5, 0.8333, 0.3428], ["H", 0.5, 0.3333, 0.3428], ["H", 0.6667, 0.6667, 0.3428], ["H", 0.8333, 0.0, 0.3428], ["H", 0.6667, 0.1667, 0.3428], ["H", 0.8333, 0.5, 0.3428], ["H", 0.0, 0.8333, 0.3428], ["H", 0.0, 0.3333, 0.3428], ["Si", 0.9996, 0.4965, 0.0011], ["Si", 0.1693, 0.8357, 0.0007], ["Si", 0.9997, 0.003, 0.0014], ["Si", 0.1678, 0.3298, 0.9988], ["Si", 0.3295, 0.6674, 0.9982], ["Si", 0.3316, 0.1671, 0.0024], ["Si", 0.5051, 0.499, 0.998], ["Si", 0.6672, 0.8331, 0.9999], ["Si", 0.4968, 0.0044, 0.9998], ["Si", 0.6734, 0.3366, 0.9999], ["Si", 0.8364, 0.6651, 0.0003], ["Si", 0.8307, 0.1604, 0.0003], ["C", 0.1656, 0.6664, 0.0136], ["C", 0.3324, 0.0004, 0.015], ["C", 0.1661, 0.1671, 0.0151], ["C", 0.3347, 0.5011, 0.0113], ["C", 0.4985, 0.8346, 0.0119], ["C", 0.5027, 0.3325, 0.0134], ["C", 0.6692, 0.6672, 0.0133], ["C", 0.8322, 0.9976, 0.0148], ["C", 0.6669, 0.1668, 0.0136], ["C", 0.8357, 0.5011, 0.0147], ["C", 0.0013, 0.8348, 0.0131], ["C", 0.0002, 0.3297, 0.013], ["Si", 0.1666, 0.6666, 0.0551], ["Si", 0.3333, 0.9999, 0.0557], ["Si", 0.1662, 0.167, 0.0557], ["Si", 0.3336, 0.5003, 0.054], ["Si", 0.4995, 0.8334, 0.0544], ["Si", 0.5009, 0.3334, 0.0549], ["Si", 0.6671, 0.6667, 0.0548], ["Si", 0.833, 0.9994, 0.0556], ["Si", 0.6664, 0.1666, 0.055], ["Si", 0.8333, 0.5001, 0.0556], ["Si", 0.0, 0.8335, 0.0551], ["Si", 0.0002, 0.3323, 0.0548], ["C", 0.1667, 0.5, 0.0689], ["C", 0.3333, 0.8333, 0.0689], ["C", 0.1667, 1.0, 0.0689], ["C", 0.3333, 0.3333, 0.0689], ["C", 0.5, 0.6667, 0.0689], ["C", 0.5, 0.1667, 0.0689], ["C", 0.6667, 0.5, 0.0689], ["C", 0.8333, 0.8333, 0.0689], ["C", 0.6667, 1.0, 0.0689], ["C", 0.8333, 0.3333, 0.0689], ["C", 0.0, 0.6667, 0.0689], ["C", 0.0, 0.1667, 0.0689], ["Si", 0.1667, 0.5, 0.1104], ["Si", 0.3333, 0.8333, 0.1104], ["Si", 0.1667, 1.0, 0.1104], ["Si", 0.3333, 0.3333, 0.1104], ["Si", 0.5, 0.6667, 0.1104], ["Si", 0.5, 0.1667, 0.1104], ["Si", 0.6667, 0.5, 0.1104], ["Si", 0.8333, 0.8333, 0.1104], ["Si", 0.6667, 1.0, 0.1104], ["Si", 0.8333, 0.3333, 0.1104], ["Si", 0.0, 0.6667, 0.1104], ["Si", 0.0, 0.1667, 0.1104], ["C", 0.1667, 0.6667, 0.1243], ["C", 0.3333, 0.0, 0.1243], ["C", 0.1667, 0.1667, 0.1243], ["C", 0.3333, 0.5, 0.1243], ["C", 0.5, 0.8333, 0.1243], ["C", 0.5, 0.3333, 0.1243], ["C", 0.6667, 0.6667, 0.1243], ["C", 0.8333, 0.0, 0.1243], ["C", 0.6667, 0.1667, 0.1243], ["C", 0.8333, 0.5, 0.1243], ["C", 0.0, 0.8333, 0.1243], ["C", 0.0, 0.3333, 0.1243], ["Si", 0.1667, 0.6667, 0.1657], ["Si", 0.3333, 0.0, 0.1657], ["Si", 0.1667, 0.1667, 0.1657], ["Si", 0.3333, 0.5, 0.1657], ["Si", 0.5, 0.8333, 0.1657], ["Si", 0.5, 0.3333, 0.1657], ["Si", 0.6667, 0.6667, 0.1657], ["Si", 0.8333, 0.0, 0.1657], ["Si", 0.6667, 0.1667, 0.1657], ["Si", 0.8333, 0.5, 0.1657], ["Si", 0.0, 0.8333, 0.1657], ["Si", 0.0, 0.3333, 0.1657], ["C", 1.0, 0.5, 0.1793], ["C", 0.1667, 0.8333, 0.1793], ["C", 0.0, 0.0, 0.1793], ["C", 0.1667, 0.3333, 0.1793], ["C", 0.3333, 0.6667, 0.1793], ["C", 0.3333, 0.1667, 0.1793], ["C", 0.5, 0.5, 0.1793], ["C", 0.6667, 0.8333, 0.1793], ["C", 0.5, 1.0, 0.1793], ["C", 0.6667, 0.3333, 0.1793], ["C", 0.8333, 0.6667, 0.1793], ["C", 0.8333, 0.1667, 0.1793], ["Si", 1.0, 0.5, 0.2209], ["Si", 0.1667, 0.8333, 0.2209], ["Si", 0.0, 0.0, 0.2209], ["Si", 0.1667, 0.3333, 0.2209], ["Si", 0.3333, 0.6667, 0.2209], ["Si", 0.3333, 0.1667, 0.2209], ["Si", 0.5, 0.5, 0.2209], ["Si", 0.6667, 0.8333, 0.2209], ["Si", 0.5, 1.0, 0.2209], ["Si", 0.6667, 0.3333, 0.2209], ["Si", 0.8333, 0.6667, 0.2209], ["Si", 0.8333, 0.1667, 0.2209], ["C", 0.1667, 0.6667, 0.2347], ["C", 0.3333, 0.0, 0.2347], ["C", 0.1667, 0.1667, 0.2347], ["C", 0.3333, 0.5, 0.2347], ["C", 0.5, 0.8333, 0.2347], ["C", 0.5, 0.3333, 0.2347], ["C", 0.6667, 0.6667, 0.2347], ["C", 0.8333, 0.0, 0.2347], ["C", 0.6667, 0.1667, 0.2347], ["C", 0.8333, 0.5, 0.2347], ["C", 0.0, 0.8333, 0.2347], ["C", 0.0, 0.3333, 0.2347], ["H", 0.1667, 0.6667, 0.2582], ["H", 0.3333, 0.0, 0.2582], ["H", 0.1667, 0.1667, 0.2582], ["H", 0.3333, 0.5, 0.2582], ["H", 0.5, 0.8333, 0.2582], ["H", 0.5, 0.3333, 0.2582], ["H", 0.6667, 0.6667, 0.2582], ["H", 0.8333, 0.0, 0.2582], ["H", 0.6667, 0.1667, 0.2582], ["H", 0.8333, 0.5, 0.2582], ["H", 0.0, 0.8333, 0.2582], ["H", 0.0, 0.3333, 0.2582], ["O", 0.9293, 0.5048, 0.7725], ["O", 0.4687, 0.8609, 0.7563], ["O", 0.4652, 0.2654, 0.706], ["Ge", 0.4211, 0.6066, 0.8894], ["O", 0.6841, 0.2056, 0.867], ["Ge", 0.4415, 0.6249, 0.6671], ["O", 0.5063, 0.5345, 0.9111], ["O", 0.6729, 0.352, 0.6385], ["O", 0.0128, 0.2212, 0.6929], ["O", 0.8732, 0.4969, 0.8594], ["Ge", 0.0467, 0.2065, 0.7307], ["O", 0.1812, 0.6553, 0.8488], ["O", 0.0417, 0.6559, 0.9226], ["O", 0.3204, 0.8934, 0.9161], ["O", 0.9937, 0.2904, 0.7568], ["Ge", 0.1219, 0.3874, 0.672], ["O", 0.1073, 0.6592, 0.7259], ["O", 0.1468, 0.3311, 0.6376], ["O", 0.3144, 0.6751, 0.9621], ["O", 0.5206, 0.9318, 0.8551], ["O", 0.0067, 0.4484, 0.6852], ["O", 0.5903, 0.7579, 0.882], ["O", 0.8287, 0.6746, 0.6358], ["Ge", 0.5935, 0.5302, 0.7594], ["O", 0.8094, 0.1303, 0.9648], ["O", 0.9815, 0.1474, 0.9194], ["O", 0.2748, 0.2904, 0.9096], ["Mg", 0.3177, 0.8373, 0.8729], ["Ge", 0.3809, 0.8647, 0.6668], ["Mg", 0.0019, 0.8316, 0.9349], ["Ge", 0.7299, 0.3807, 0.8839], ["Mg", 0.8942, 0.0595, 0.6619], ["O", 0.2124, 0.6997, 0.6704], ["Ge", 0.0049, 0.6716, 0.7539], ["O", 0.9509, 0.0189, 0.7353], ["Ge", 0.4631, 0.3474, 0.9103], ["O", 0.8393, 0.0727, 0.8645], ["O", 0.7489, 0.506, 0.9149], ["Ge", 0.634, 0.2931, 0.7219], ["Mg", 0.673, 0.6582, 0.9382], ["O", 0.821, 0.3206, 0.9123], ["O", 0.4934, 0.6055, 0.7429], ["O", 0.3645, 0.6615, 0.6355], ["O", 0.617, 0.0528, 0.8055], ["O", 0.3973, 0.0726, 0.7773], ["Ge", 0.6764, 0.9133, 0.8608], ["Ge", 0.1932, 0.9967, 0.6591], ["Ge", 0.5051, 0.3731, 0.8209], ["Ge", 0.2112, 0.9723, 0.7754], ["O", 0.1272, 0.7867, 0.7804], ["Ge", 0.3315, 0.0335, 0.9414], ["O", 0.233, 0.2718, 0.7361], ["O", 0.0226, 0.0032, 0.6381], ["O", 0.2973, 0.4788, 0.6862], ["Ge", 0.0488, 0.4406, 0.7795], ["O", 0.341, 0.9947, 0.6812], ["O", 0.6833, 0.461, 0.7385], ["Ge", 0.4221, 0.6852, 0.7659], ["O", 0.9696, 0.4856, 0.6349], ["O", 0.1908, 0.9954, 0.7372], ["O", 0.8331, 0.8449, 0.9217], ["Ge", 0.2273, 0.0852, 0.8376], ["O", 0.8403, 0.8779, 0.6863], ["O", 0.8526, 0.6576, 0.9634], ["Ge", 0.1457, 0.171, 0.9385], ["O", 0.027, 0.3445, 0.8752], ["O", 0.483, 0.0271, 0.9639], ["O", 0.7119, 0.0367, 0.9152], ["Ge", 0.0269, 0.4841, 0.8534], ["Ge", 0.8682, 0.5064, 0.943], ["Ge", 0.7469, 0.7352, 0.6604], ["O", 0.4852, 0.9724, 0.6367], ["O", 0.7151, 0.2796, 0.6902], ["Ge", 0.555, 0.1084, 0.8383], ["O", 0.6904, 0.8355, 0.6375], ["Mg", 0.285, 0.5773, 0.8245], ["O", 0.4812, 0.1981, 0.9235], ["O", 0.4848, 0.7968, 0.6836], ["O", 0.2379, 0.5723, 0.7769], ["Ge", 0.6475, 0.6966, 0.8136], ["O", 0.7219, 0.6759, 0.7811], ["O", 0.169, 0.0231, 0.9242], ["O", 0.3091, 0.1561, 0.9666], ["O", 0.4758, 0.6819, 0.8032], ["O", 0.3272, 0.4988, 0.8598], ["O", 0.902, 0.7421, 0.7386], ["O", 0.9972, 0.4911, 0.9652], ["O", 0.1686, 0.8554, 0.6349], ["Mg", 0.4906, 0.3297, 0.6588], ["O", 0.3326, 0.1594, 0.637], ["Ge", 0.0566, 0.6602, 0.6891], ["O", 0.2989, 0.6586, 0.9032], ["Ge", 0.8651, 0.1885, 0.8946], ["O", 0.6386, 0.1631, 0.7443], ["O", 0.7417, 0.8615, 0.8297], ["Ge", 0.2267, 0.7162, 0.934], ["O", 0.1123, 0.0762, 0.8636], ["O", 0.1444, 0.0353, 0.8023], ["O", 0.1842, 0.8495, 0.9641], ["O", 0.5518, 0.3549, 0.8766], ["O", 0.866, 0.5703, 0.6823], ["Ge", 0.8161, 0.9836, 0.9399], ["Ge", 0.5381, 0.0367, 0.7718], ["O", 0.8377, 0.1741, 0.6387], ["Mg", 0.6614, 0.1658, 0.9409], ["O", 0.6072, 0.5483, 0.8355], ["Ge", 0.9666, 0.8878, 0.714], ["O", 0.3282, 0.279, 0.8342], ["O", 0.0621, 0.842, 0.6873], ["O", 0.9945, 0.0132, 0.9648], ["O", 0.0568, 0.4148, 0.8176], ["O", 0.5891, 0.2719, 0.8195], ["O", 0.4773, 0.484, 0.6367], ["O", 0.6774, 0.8351, 0.9639], ["O", 0.4719, 0.398, 0.7834], ["O", 0.5326, 0.5006, 0.9637], ["Ge", 0.2837, 0.1604, 0.7169], ["O", 0.7105, 0.3486, 0.9642], ["Ge", 0.8346, 0.4084, 0.6632], ["Mg", 0.1844, 0.2854, 0.8697], ["O", 0.5964, 0.6162, 0.6813], ["O", 0.1683, 0.3111, 0.9631], ["O", 0.3518, 0.0203, 0.8449], ["O", 0.1791, 0.1166, 0.6853]]}, "definitions": "The barrier for holes is the channel's valence edge less the insulator's, and that for electrons is the insulator's conduction edge less the channel's. By our own rule, the glass's valence edge passes over one filled level for every 20 anions, which in oxides usually puts it 0.2 to 0.7 eV under the highest, and with nitrogen can put it further. Its conduction edge passes over up to as many empty levels that are spread over fewer than ten atoms.", "run_times": ["r²SCAN and HSE06 on the channel's crystal (8 atoms): 8 s on 16 vCPUs (Intel Xeon).", "melt, quench and vibrations of the glass with PET-MAD, 6 runs (112 atoms): 919 to 2,977 s each on 4 vCPUs (AMD EPYC, Intel Xeon).", "r²SCAN relaxation of the glass in the DFT code, 6 runs (112 atoms): 230 to 579 s each on 16 vCPUs (AMD EPYC, Intel Xeon).", "levels of the glass in the DFT code, once with HSE06 and twice with dielectric-dependent PBE0, 6 runs (112 atoms): 541 to 1,096 s each on 16 vCPUs (Intel Xeon).", "melt and quench of the insulator on the channel with PET-MAD, 10 runs (292 atoms): 1,244 to 2,317 s each on 16 vCPUs (AMD EPYC).", "r²SCAN relaxation of the stack in the DFT code, 10 runs (388 atoms): 283 to 637 s each on 16 vCPUs (AMD EPYC, Intel Xeon)."]}